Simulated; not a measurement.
{"material": "amorphous SiO₂/largely crystalline HfO₂ with an oxide layer of 75% Sn and 25% Li", "family": "dipole layers between amorphous silica and largely crystalline hafnia", "design": {"dopant": "Sn", "codopant": "Li", "share": 25}, "added_cations_1e14_per_cm2": {"Li": 1.81, "Sn": 5.44}, "method": "Learned potentials made this structure. NEP89 quenched the two films, and PET-MAD relaxed them, and then, with every mass set to 25 u, melted the middle of the stack at 5000 K, held it at 3200 K for 4.5 ps, cooled it to 1400 K in 9 ps and then to 100 K, and relaxed it. r²SCAN at 500 eV (PAW, Γ point, dipole correction) then relaxed it for up to 12 steps, towards 0.12 eV/Å. Atoms tagged 0 stayed where the potentials put them, and those tagged 2 moved as one body. The undoped stacks' and crystalline oxides' values were calculated beforehand in the DFT code, with the same PAW files. A threshold shift is the vacuum step of a blank, which is the same stack with a layer of HfO₂, less this stack's.", "check_against_measurements": "This method missed its check: for six elements, differences between mean shifts were 0.32 V off, where 0.25 was allowed and predicting no change gives 0.44. That supports a large change's direction, and not its size. The other quantities are unchecked. No measured shift was compared for Li. No measured shift was compared for Sn.", "limits": "There is no silicon channel, gate metal or fixed charge, and the layer was put at the interface by hand. The potentials have no explicit long-range electrostatics. PET-MAD's energies favour large dipoles more than r²SCAN's do, so it probably exaggerates differences between layers. The slab's free faces can set its gap. The melt's height is fixed by an assumed volume for each oxide, which the added thickness mostly repeats.", "note": "This is one small glass. Its step scatters from glass to glass by 0.6 to 1.2 V, depending on the layer, so only the mean of many is a prediction. A state's shares are as the DFT code divides it among the atoms, and another division would give other shares.", "zero_of_the_shifts": "The blank only adds HfO₂ to HfO₂, which should shift nothing, yet its vacuum step lies 0.26 ± 0.05 V from that of the stack with no layer, for an unknown cause. So the zero of these shifts is unsure by about that much, and those from the blank were mostly more negative than the measured ones.", "threshold_shift_of_all_cells_V": {"mean": -0.307, "standard_error": 0.076, "cells": 122, "mean_from_the_stack_with_no_layer": -0.059}, "r2SCAN": {"vacuum_step_hafnia_less_silica_eV": -2.162, "slab_gap_eV": 2.929, "highest_filled_state_shares": {"O": 0.93, "Si": 0.04, "Hf": 0.0, "Sn": 0.0, "Li": 0.02}, "lowest_empty_state_shares": {"O": 0.55, "Si": 0.02, "Hf": 0.06, "Sn": 0.37, "Li": 0.01}, "threshold_shift_V": 0.238, "largest_force_left_eV_per_angstrom": 0.113, "dopants": {"Li": {"effective_coordination_number": 3.17, "oxygen_bond_angstrom": 1.937, "share_of_its_oxygens_on_Si": 0.5, "share_of_its_oxygens_on_Hf": 0.33}, "Sn": {"effective_coordination_number": 4.64, "oxygen_bond_angstrom": 2.014, "share_of_its_oxygens_on_Si": 0.28, "share_of_its_oxygens_on_Hf": 0.64}}, "Si_O_Si_bridges": 43, "oxygens_on_one_Si": 10, "O_O_bonds": 0}, "structure_from_the_learned_potentials": {"cell_angstrom": [10.5, 10.5, 29.0], "elements": "O O O O O Si O Si O O O O Si O Si O Si O Si O O O O Si O Si Si Si O Si O O O Si O Si Si O Si Si O O Si O O Si O Si O O O O O O O Si Si O O O O Si O O O O O O Si O O Si O O O O Hf O Hf Hf Hf Hf O O O O O O O Hf O O O O O O Hf O Hf Hf O O O O O O Hf O O O O Hf O Hf O O O Hf O Hf O O O O Hf O O O O O Hf Hf Hf O O Hf Hf O O Hf O Hf Hf Hf O Sn O O Sn Sn O O O O O Sn Sn O O O Li O Li Sn O", "tags": "111010001010100110011111111010010001111111010010001100111010000001000010112111222221212221211121221211112122112121212222221122122212111112112112111111111111111111111", "positions_angstrom": [[4.257, 1.706, 10.472], [2.536, 7.732, 9.983], [6.174, 5.423, 11.357], [7.817, 4.798, 8.047], [0.371, 4.528, 11.955], [1.522, 1.25, 6.296], [5.402, 3.393, 7.79], [4.64, 0.647, 6.427], [5.97, 10.09, 12.857], [2.52, 8.545, 5.476], [4.138, 4.612, 9.832], [1.077, 5.396, 6.777], [4.416, 0.429, 9.503], [9.558, 6.74, 8.008], [8.636, 4.002, 6.891], [10.405, 9.797, 11.2], [2.772, 7.509, 11.585], [3.071, 0.876, 6.182], [10.462, 2.067, 8.649], [3.78, 8.702, 12.123], [10.404, 7.491, 15.638], [7.644, 6.895, 9.711], [3.822, 1.218, 13.156], [9.3, 4.937, 11.774], [10.316, 1.882, 11.84], [0.594, 6.086, 16.126], [5.295, 9.147, 11.729], [1.106, 8.886, 6.193], [8.595, 6.406, 12.093], [4.436, 5.568, 5.795], [0.708, 10.421, 5.733], [0.726, 3.021, 9.719], [4.964, 9.688, 5.794], [10.241, 6.297, 6.589], [1.336, 2.779, 5.69], [7.58, 10.337, 13.022], [4.619, 4.962, 11.342], [9.475, 1.068, 9.446], [3.767, 2.242, 11.962], [9.575, 0.674, 11.024], [3.583, 6.119, 11.843], [9.178, 4.859, 10.154], [2.011, 4.146, 6.323], [8.089, 0.505, 11.634], [1.316, 8.785, 7.82], [4.153, 4.334, 8.275], [2.265, 2.803, 11.827], [5.995, 3.208, 6.266], [0.04, 7.7, 5.811], [4.352, 5.691, 7.416], [2.246, 6.219, 16.153], [0.637, 10.0, 14.247], [7.597, 3.036, 6.16], [9.241, 5.176, 5.921], [2.952, 10.242, 9.331], [0.808, 3.073, 11.321], [7.175, 6.682, 11.246], [9.753, 3.099, 7.632], [8.57, 3.884, 12.77], [5.626, 4.54, 5.401], [3.855, 8.33, 7.715], [4.02, 8.399, 6.085], [4.667, 7.1, 5.349], [5.421, 1.825, 5.662], [1.115, 1.322, 7.841], [5.347, 9.836, 10.271], [2.792, 3.655, 7.676], [5.012, 0.698, 8.011], [2.661, 8.774, 8.737], [3.067, 4.83, 5.281], [4.614, 3.62, 12.229], [8.626, 5.834, 8.976], [5.688, 0.345, 20.064], [2.467, 8.424, 19.88], [2.28, 2.055, 23.718], [6.074, 8.596, 15.428], [4.331, 9.273, 19.64], [4.086, 2.886, 17.872], [7.53, 8.453, 23.291], [2.278, 5.866, 22.196], [0.529, 8.454, 23.294], [0.53, 3.202, 23.293], [7.53, 6.98, 21.903], [3.912, 0.262, 18.164], [0.529, 9.704, 21.709], [0.472, 5.626, 17.745], [0.53, 1.731, 21.903], [5.78, 7.308, 23.717], [0.53, 4.454, 21.71], [7.346, 6.583, 19.351], [9.277, 9.747, 23.664], [9.71, 3.094, 19.62], [2.1, 3.31, 19.419], [4.869, 4.612, 15.484], [9.278, 2.055, 23.717], [0.946, 8.346, 17.914], [4.03, 8.452, 23.294], [7.528, 1.73, 21.903], [5.596, 1.538, 18.164], [5.778, 5.866, 22.195], [5.662, 2.967, 19.766], [4.075, 8.176, 17.855], [6.738, 2.743, 16.809], [8.438, 8.272, 18.638], [2.279, 7.306, 23.719], [6.687, 10.062, 17.646], [5.778, 0.617, 22.192], [9.279, 7.306, 23.718], [9.439, 0.003, 20.079], [3.848, 5.422, 18.004], [4.027, 4.452, 21.712], [0.4, 4.616, 19.553], [7.529, 9.703, 21.707], [4.073, 4.241, 19.609], [4.027, 9.702, 21.71], [9.005, 9.836, 16.29], [2.277, 9.748, 23.667], [2.278, 0.617, 22.194], [0.529, 6.98, 21.904], [9.279, 0.618, 22.192], [5.779, 2.057, 23.718], [5.778, 4.498, 23.669], [5.648, 5.691, 20.127], [7.631, 1.468, 18.834], [7.529, 3.202, 23.294], [4.029, 1.73, 21.904], [2.117, 0.584, 20.027], [4.029, 6.979, 21.907], [7.527, 4.453, 21.71], [2.276, 4.497, 23.67], [7.752, 3.232, 19.812], [9.279, 5.867, 22.194], [7.572, 9.923, 19.548], [5.364, 0.851, 16.023], [8.494, 9.029, 13.358], [0.768, 9.71, 19.514], [2.464, 7.012, 18.348], [9.278, 4.496, 23.666], [2.233, 5.766, 20.023], [7.773, 1.085, 16.126], [5.78, 9.748, 23.666], [2.3, 1.738, 18.158], [6.511, 4.762, 16.59], [4.029, 3.202, 23.294], [6.114, 8.312, 19.796], [9.209, 3.831, 14.634], [7.473, 4.654, 18.496], [0.266, 4.92, 15.067], [0.656, 9.407, 16.173], [10.417, 8.799, 12.894], [6.336, 7.925, 11.739], [7.856, 5.056, 15.3], [1.889, 2.903, 16.525], [0.848, 0.358, 17.705], [1.363, 7.54, 12.407], [7.608, 8.419, 16.693], [4.541, 9.526, 16.342], [9.292, 2.268, 15.754], [9.219, 5.843, 20.11], [6.823, 6.704, 17.352], [5.37, 1.123, 14.13], [7.515, 0.944, 14.196], [2.54, 0.102, 13.976], [3.189, 4.345, 16.367], [2.705, 9.621, 15.66]]}, "structure_after_r2SCAN": {"cell_angstrom": [10.5, 10.5, 29.0], "elements": "O O O O O Si O Si O O O O Si O Si O Si O Si O O O O Si O Si Si Si O Si O O O Si O Si Si O Si Si O O Si O O Si O Si O O O O O O O Si Si O O O O Si O O O O O O Si O O Si O O O O Hf O Hf Hf Hf Hf O O O O O O O Hf O O O O O O Hf O Hf Hf O O O O O O Hf O O O O Hf O Hf O O O Hf O Hf O O O O Hf O O O O O Hf Hf Hf O O Hf Hf O O Hf O Hf Hf Hf O Sn O O Sn Sn O O O O O Sn Sn O O O Li O Li Sn O", "tags": "111010001010100110011111111010010001111111010010001100111010000001000010112111222221212221211121221211112122112121212222221122122212111112112112111111111111111111111", "positions_angstrom": [[4.172, 1.848, 10.351], [2.548, 7.774, 10.02], [6.197, 5.526, 11.36], [7.817, 4.798, 8.047], [0.428, 4.618, 11.91], [1.522, 1.25, 6.296], [5.402, 3.393, 7.79], [4.64, 0.647, 6.427], [6.099, 10.106, 12.969], [2.52, 8.545, 5.476], [4.142, 4.69, 9.821], [1.077, 5.396, 6.777], [4.4, 0.496, 9.498], [9.558, 6.74, 8.008], [8.636, 4.002, 6.891], [10.59, 9.92, 11.34], [2.842, 7.605, 11.619], [3.071, 0.876, 6.182], [10.462, 2.067, 8.649], [3.878, 8.781, 12.132], [10.852, 7.882, 15.576], [7.639, 6.915, 9.664], [4.036, 1.28, 13.029], [9.345, 5.043, 11.768], [10.241, 2.011, 11.834], [1.027, 6.477, 16.092], [5.385, 9.272, 11.771], [1.106, 8.886, 6.193], [8.643, 6.515, 12.027], [4.436, 5.568, 5.795], [0.708, 10.421, 5.733], [0.751, 3.031, 9.71], [4.964, 9.688, 5.794], [10.241, 6.297, 6.589], [1.336, 2.779, 5.69], [7.711, 10.357, 13.075], [4.647, 5.062, 11.316], [9.522, 1.047, 9.469], [3.792, 2.33, 11.883], [9.643, 0.701, 11.056], [3.624, 6.2, 11.86], [9.16, 4.863, 10.167], [2.011, 4.146, 6.323], [8.161, 0.401, 11.618], [1.316, 8.785, 7.82], [4.153, 4.334, 8.275], [2.241, 2.786, 11.891], [5.995, 3.208, 6.266], [0.04, 7.7, 5.811], [4.352, 5.691, 7.416], [2.674, 6.644, 16.133], [0.911, 10.325, 14.245], [7.597, 3.036, 6.16], [9.241, 5.176, 5.921], [2.973, 10.24, 9.338], [0.815, 3.123, 11.31], [7.212, 6.771, 11.211], [9.753, 3.099, 7.632], [8.696, 4.102, 12.918], [5.626, 4.54, 5.401], [3.855, 8.33, 7.715], [4.02, 8.399, 6.085], [4.667, 7.1, 5.349], [5.421, 1.825, 5.662], [1.115, 1.322, 7.841], [5.39, 10.042, 10.359], [2.792, 3.655, 7.676], [5.012, 0.698, 8.011], [2.661, 8.774, 8.737], [3.067, 4.83, 5.281], [4.616, 3.71, 12.186], [8.626, 5.834, 8.976], [6.068, 0.808, 20.095], [2.852, 8.893, 19.902], [2.686, 2.537, 23.75], [6.402, 9.057, 15.531], [4.725, 9.746, 19.675], [4.517, 3.368, 17.903], [7.936, 8.935, 23.323], [2.684, 6.348, 22.228], [0.935, 8.936, 23.326], [0.936, 3.684, 23.325], [7.936, 7.462, 21.935], [4.329, 0.735, 18.17], [0.935, 10.186, 21.741], [0.893, 6.057, 17.725], [0.936, 2.213, 21.935], [6.187, 7.79, 23.749], [0.936, 4.936, 21.742], [7.753, 7.037, 19.368], [9.683, 10.229, 23.696], [10.116, 3.577, 19.682], [2.5, 3.784, 19.424], [5.342, 5.043, 15.529], [9.684, 2.537, 23.749], [1.298, 8.791, 17.937], [4.436, 8.934, 23.326], [7.934, 2.212, 21.935], [6.034, 2.022, 18.193], [6.185, 6.348, 22.227], [6.058, 3.442, 19.808], [4.443, 8.663, 17.879], [7.209, 3.121, 16.822], [8.808, 8.746, 18.653], [2.685, 7.788, 23.751], [7.146, 10.616, 17.644], [6.184, 1.099, 22.224], [9.685, 7.788, 23.75], [9.852, 0.45, 20.107], [4.225, 5.898, 18.037], [4.433, 4.934, 21.744], [0.813, 5.087, 19.574], [7.935, 10.185, 21.739], [4.486, 4.722, 19.643], [4.433, 10.184, 21.742], [9.37, 10.228, 16.269], [2.683, 10.23, 23.699], [2.685, 1.099, 22.226], [0.936, 7.463, 21.936], [9.685, 1.1, 22.224], [6.185, 2.539, 23.75], [6.185, 4.98, 23.701], [6.051, 6.167, 20.156], [8.02, 1.947, 19.001], [7.935, 3.684, 23.326], [4.436, 2.212, 21.936], [2.528, 1.058, 20.048], [4.435, 7.461, 21.939], [7.933, 4.935, 21.742], [2.682, 4.979, 23.702], [8.159, 3.701, 19.9], [9.686, 6.349, 22.226], [7.978, 10.411, 19.582], [5.707, 1.315, 15.991], [8.685, 9.121, 13.528], [1.178, 10.185, 19.537], [2.847, 7.484, 18.365], [9.685, 4.978, 23.698], [2.618, 6.252, 20.052], [8.082, 1.424, 15.983], [6.186, 10.23, 23.698], [2.714, 2.206, 18.166], [7.002, 5.155, 16.617], [4.435, 3.684, 23.326], [6.502, 8.786, 19.791], [9.662, 4.197, 14.625], [7.866, 5.091, 18.542], [0.727, 5.28, 15.046], [1.008, 9.832, 16.194], [10.624, 8.974, 13.072], [6.433, 8.058, 11.674], [8.428, 5.469, 15.425], [2.348, 3.357, 16.523], [1.272, 0.812, 17.716], [1.483, 7.662, 12.514], [7.948, 8.867, 16.744], [4.856, 10.021, 16.363], [9.644, 2.545, 15.594], [9.629, 6.331, 20.13], [7.242, 7.118, 17.366], [5.592, 1.419, 14.026], [7.726, 1.1, 14.109], [2.773, 0.29, 13.915], [3.645, 4.811, 16.393], [3.028, 10.029, 15.67]]}, "run_times": ["melt and quench of 2 cells with the learned potential PET-MAD, 64 runs (165 atoms): 2,043 to 7,352 s each on 4 vCPUs (AMD EPYC, Intel Xeon).", "r²SCAN relaxation, 126 runs (165 atoms): 115 to 735 s each on 16 vCPUs (AMD EPYC, Intel Xeon).", "HSE06 single point, 3 runs (165 atoms): 440 to 572 s each on 16 vCPUs (AMD EPYC)."]}